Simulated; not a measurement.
{"step": "CoI* → Co* + I*", "face": "Co(0001)", "about": "Part of a network of reactions for the thermal atomic layer deposition of Co on itself. The slab was cut from the crystal at rev-vdW-DF2's lattice (a = 2.478, c = 4.003 Å), and is 6.0 Å thick, with its lowest 50% of atoms held. It's a magnet in rev-vdW-DF2, with up to 1.7 μB on an atom, and the learned potentials that proposed its structures take no spin. In rev-vdW-DF2's tests of this slab with Cl, CO and an adatom, a finer k-mesh than the energies' moved an energy of adsorption by up to 0.02 eV (1.2%), a wider cell (where the site was the same) by 0.01 eV (0.7%), and more held layers by 0.02 eV (0.9%), where the percentages are of those energies' mean size. r²SCAN+rVV10 makes the clean slab a stronger magnet than rev-vdW-DF2 does (1.80 μB an atom against 1.67), and can stand apart on it: counted from CH₄ and H₂, it puts a C atom 0.67 eV higher, against at most 0.13 on the pure metals without spin.", "method": "Plane-wave PAW DFT in our DFT code. rev-vdW-DF2 made the structures and vibrations, from starts that learned potentials proposed, and r²SCAN+rVV10, optB88-vdW and RPBE are single points on those structures. optB88-vdW is close kin to rev-vdW-DF2, so their agreement shows little, and RPBE has no dispersion, so it binds large fragments too weakly. A star marks what is adsorbed. Each fragment is alone in its cell on a clean face, where a film that grows is crowded and rough. Energies are electronic, with no zero-point energy unless they say so. The slab is Co64, with its lowest 32 atoms held, in a cell of 0.85 nm² by 22.5 Å, with a dipole correction. Its k-mesh is 2×2 shifted for structures and 3×3 shifted for energies, which are extrapolated from a Gaussian smearing of 0.2 eV. Each energy had a search for lower electronic states. rev-vdW-DF2's also tested for a magnet, and the other methods have spin only where it found one. Wavenumbers are with the slab held still, so by the reduced mass the stretch of a bond to one of its atoms is too low, by up to about half where that atom is much the lighter. Reactants and products are each at their lowest found, and apart, from runs that aren't among those timed here. Atoms count as bonded within 1.22 times the sum of their covalent radii plus 0.1 Å, and hollows of different stacking aren't told apart.", "search": "The learned potential PET-MAD began 18 scans and 40 guesses with the bonds half made, and refined the lowest, which it also tried at 24 other places. Another learned potential climbed from 32 copies of the lowest tops. DFT tried 3 of the lowest paths, and a lower one may exist. Moves between sites and conformers are taken to be faster than the step. One calculator jumped between all these structures, which is the likely cause of any warning on its trajectory's energy.", "known_errors": ["Against 15 barriers of small molecules on Ru, Rh, Ir and NiAl, derived from measurements (three are those of functionals that match molecular beams, one of them RPBE), the mean absolute error was 0.41 eV (46% of the mean size) in rev-vdW-DF2, 0.50 (55%) in r²SCAN+rVV10, 0.35 (39%) in optB88-vdW and 0.16 (18%) in RPBE. On average rev-vdW-DF2 put the 7 from the gas 0.56 eV (77%) too low, the 5 splittings on the surface 0.29 eV (31%) too low and the 3 recombinations 0.28 eV (22%) too high. In rev-vdW-DF2, 29 differences between them of over 0.2 eV (0.87 on average) were 58% off, and 86% had the right sign. So rev-vdW-DF2 missed our pass mark (0.2 eV and 25%, with differences under 50% off and 85% right in sign). RPBE met it. Trends between faces are barely tested. No measured case had a halogen, a precursor or a large ligand, or was on Mo or a silicide.", "In all 26 whole reactions that were checked against tabulated enthalpies (of metal halides, carbonyls and RuO₄), all four methods put the way from the gaseous precursor to the film too far uphill, by a mean 1.6 to 1.9 eV a molecule (47% to 57% of the mean size). Their spread doesn't show this error, and how it's shared among the steps is unknown.", "A random 162 steps were searched again on PET-MAD alone, about three times as hard and from another seed. In rev-vdW-DF2 its top was over 0.1 eV lower (about 14% of a typical barrier) in 24, and that much higher in 11. Only 10 of the lower ones were converged saddles that lead to the products, and those were at most 0.5 eV lower.", "As a test of the program alone, VASP made r²SCAN+rVV10 single points on the same structures for 1099 steps of smaller fragments without spin. Its barriers differed from our DFT code's by a mean 0.004 eV (0.6% of their mean size), and by at most 0.03."], "outcome": "The top is a saddle that was converged on DFT's forces, with a negative curvature along its mode. DFT relaxations from its two sides gave the structures before and after it. Those could stop at 0.05 eV/Å, so either may be a shelf and no true minimum.", "top_above_the_reactants_eV": {"rev-vdW-DF2": 0.07, "r²SCAN+rVV10": 0.15, "optB88-vdW": 0.07, "RPBE": 0.08, "range": "0.08 eV, of values near zero (0.08 eV without RPBE)"}, "reaction_energy_eV": {"rev-vdW-DF2": -0.12, "r²SCAN+rVV10": -0.1, "optB88-vdW": -0.12, "RPBE": -0.13, "range": "0.03 eV, 26% of their mean size (0.02 eV without RPBE)", "signs": "agree"}, "rates": {"about": "By transition-state theory, at kT/h over the highest in free energy of the top and the two sides, with no tunnelling, diffusion or count of equivalent paths. Where two fragments meet, a constant is per site, and is to be multiplied by both coverages. The adsorbate's atoms vibrate harmonically on a rigid slab, with imaginary modes and those under 50 cm⁻¹ raised to that, which understates the entropy of what is loosely bound.", "°C": [200, 300, 400], "forward": {"rev-vdW-DF2_zero_point_change_to_the_top_eV": 0.0, "rev-vdW-DF2_prefactor_over_the_top_at_300_°C_per_s": "1.7e+12", "log10_rate_constant_per_s": {"rev-vdW-DF2": [11.5, 11.6, 11.7], "r²SCAN+rVV10": [10.6, 10.9, 11.1], "optB88-vdW": [11.5, 11.6, 11.7], "RPBE": [11.4, 11.6, 11.7], "range": [0.9, 0.7, 0.6], "range_without_RPBE": [0.9, 0.7, 0.6]}}, "backward": {"rev-vdW-DF2_zero_point_change_to_the_top_eV": -0.01, "rev-vdW-DF2_prefactor_over_the_top_at_300_°C_per_s": "2.2e+12", "log10_rate_constant_per_s": {"rev-vdW-DF2": [10.3, 10.7, 10.9], "r²SCAN+rVV10": [9.7, 10.1, 10.5], "optB88-vdW": [10.4, 10.7, 11.0], "RPBE": [10.1, 10.5, 10.8], "range": [0.7, 0.6, 0.5], "range_without_RPBE": [0.7, 0.6, 0.5]}}}, "in_rev-vdW-DF2": {"apart": {"CoI*": "Co to 3 Co; I to 3 Co", "Co*": "Co to 3 Co", "I*": "I to 3 Co"}, "along_the_path": {"before": {"eV_against_the_top_on_the_structures_mesh": -0.08, "parting_Co1–I2_Å": 2.69, "bonded": "Co to 3 Co; I to 3 Co"}, "top": {"eV_against_the_top_on_the_structures_mesh": 0.0, "parting_Co1–I2_Å": 3.12, "bonded": "Co to 3 Co; I to 3 Co"}, "after": {"eV_against_the_top_on_the_structures_mesh": -0.09, "parting_Co1–I2_Å": 3.95, "bonded": "Co to 3 Co; I to 3 Co"}}, "at_the_top": {"bonds_to_the_slab_Å": {"Co1–Co(s)": [2.21, 2.24, 2.33], "I2–Co(s)": [2.61, 2.63, 3.02]}, "bader_charge_e": -0.16, "bader_charges_e": {"Co1": 0.12, "I2": -0.28}, "work_function_eV": {"clean": 5.21, "with_it": 4.66}, "d_band_centre_of_the_bonded_atoms_when_clean_eV": -1.39, "moment_of_the_cell_μB": {"clean": 106.89, "with_it": 108.63}, "largest_move_of_a_slab_atom_Å": 0.09, "wavenumbers_cm-1": "43i 55 76 109 128 233", "structure_Å": "Co1 0.00 0.00 1.69; I2 -1.17 -2.82 2.33; Co(s) -1.27 -0.50 -0.05; Co(s) 1.37 -0.50 -0.01; Co(s) 0.06 1.68 0.07; Co(s) -1.18 -4.78 0.03; Co(s) -2.46 -2.63 0.04; Co(s) 0.09 -2.62 0.05"}}, "run_times": ["a search for a fragment's poses with the learned potential PET-MAD (66 atoms): 136 s on 16 vCPUs (Intel Xeon).", "a search for a step's saddles with the learned potential PET-MAD (66 atoms): 317 s on 16 vCPUs (AMD EPYC).", "rev-vdW-DF2 search for a saddle and its ends in our DFT code, with the learned potential PET-MAD choosing the steps, 2 runs (66 atoms): 500 to 909 s each on 16 vCPUs (AMD EPYC).", "rev-vdW-DF2 relaxation of a slab in our DFT code (64 atoms): 82 s on 16 vCPUs (Intel Xeon).", "rev-vdW-DF2 single point on a slab in our DFT code, with a search for lower electronic states, 3 runs (64 to 66 atoms): 138 to 294 s each on 16 vCPUs (AMD EPYC, Intel Xeon).", "r²SCAN+rVV10 single point on a slab in our DFT code, with a search for lower electronic states, 2 runs (64 to 66 atoms): 241 to 625 s each on 16 vCPUs (AMD EPYC, Intel Xeon).", "optB88-vdW single point on a slab in our DFT code, with a search for lower electronic states, 2 runs (64 to 66 atoms): 277 to 366 s each on 16 vCPUs (Intel Xeon).", "RPBE single point on a slab in our DFT code, with a search for lower electronic states, 2 runs (64 to 66 atoms): 124 to 158 s each on 16 vCPUs (AMD EPYC).", "searches for saddles and their ends with a learned potential, and not DFT (66 atoms): 9 s on one shared H100.", "rev-vdW-DF2 force constants of an adsorbate by finite differences in our DFT code (66 atoms): 293 s on 16 vCPUs (Intel Xeon)."]}